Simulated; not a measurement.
{"formula": "Ca2Mg3Ir2", "space_group": "C2/m", "property": "plasma frequency and Fermi velocity", "method": {"name": "r²SCAN", "program": "The DFT code and BoltzTraP2 26.3.1", "known_error": "In our tests on 28 metals, its plasma frequencies missed the measured ones by 13% in the median and were mostly too high, most of all in the magnets Fe and FeSn, at 1.7 and 2.6 times the measured."}, "notes": ["BoltzTraP2 interpolated the bands from 1016 irreducible k-points. The sums over the Fermi surface are at 300 K, without spin–orbit coupling. The plasma frequency is Drude's, unscreened. All electrons are taken to have one mean free path λ, which isn't calculated. Correlations that make electrons heavier are left out."], "values": {"plasma_frequency_eV": 3.67, "rms_fermi_velocity_1e5_m_per_s": 5.2, "resistivity_times_mean_free_path_1e-16_ohm_m2": 19.9, "lowest_plasma_frequency_eV": 3.17, "highest_plasma_frequency_eV": 3.92, "resistivity_times_mean_free_path_along_best_axis_1e-16_ohm_m2": 17.2, "resistivity_times_mean_free_path_along_worst_axis_1e-16_ohm_m2": 27.2}, "structure": {"cell": {"a": 10.354, "b": 4.257, "c": 7.482, "beta": 113.86}, "sites": [["Ca", "4i", 0.3543, 0, 0.2056], ["Mg", "2a", 0, 0, 0], ["Mg", "4i", 0.1461, 0, 0.4336], ["Ir", "4i", 0.3593, 0, 0.7981]], "relaxed_in": "r²SCAN", "starting_structure": "a calculated one from the Alexandria database"}, "ground_state": {"method": "r²SCAN", "program": "dft", "energy_above_hull_meV_per_atom": 34, "magnetic_order": "none"}, "notes_on_the_results": {"notes": ["The plasma frequency is 3.92 eV along b, 3.86 at 14° from the normal to the bc plane and 3.17 at 14° from c, with a root mean square of 3.67. On their own k-mesh, these sums have 0.41 states per eV and atom at the Fermi level.", "The resistivity times λ is 17.2 × 10⁻¹⁶ Ω m² at 12° from the normal to the bc plane, 18.0 along b and 27.2 at 12° from c, with a harmonic mean of 19.9."]}, "run_times": {"this_property": ["r²SCAN single point with band energies, 5 runs (7 atoms, 288 k-points): from 7 s (bands at 137 k-points) to 15 s (bands at 1,016 k-points) on 16 vCPUs (AMD EPYC), summing to 56 s.", "BoltzTraP2, band interpolation and Boltzmann transport, 3 runs (7 atoms, 4 bands): from 6 s (137 irreducible k-points) to 7 s (1,016 irreducible k-points) on 4 vCPUs (AMD EPYC), summing to 19 s.", "Together these used 16 vCPU-minutes."]}}